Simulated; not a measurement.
{"series": "Hf(CH3O)(MeCp)2* (MeCp is methylcyclopentadienyl, C6H7), on the clean faces of conductors", "what_changes": "the face", "about": "These values are gathered from the members' own records, and the series may have further members that aren't given here. A pair of members is compared in the methods that have both. The methods disagree on it if two put it in opposite orders, each by more than any stated margin, and it's otherwise too close to tell if one is within that margin. Signs are counted likewise. A percentage is null where the mean size is within the margin. Agreement between methods doesn't show that they're right.", "quantities": [{"quantity": "the energy of Hf(solid) + 13 CH4(g) + H2O(g) → Hf(CH3O)(MeCp)2* + 18.5 H2(g), in eV", "methods_and_checks": ["Plane-wave PAW DFT. rev-vdW-DF2 made the structures and vibrations, from starts that learned potentials proposed, and r²SCAN+rVV10, optB88-vdW and RPBE are single points on those structures. optB88-vdW is close kin to rev-vdW-DF2, so their agreement shows little, and RPBE has no dispersion, so it binds large fragments too weakly. A star marks what is adsorbed. Each fragment is alone in its cell on a clean face, where a film that grows is crowded and rough. Energies are electronic, with no zero-point energy unless they say so. Against 9 binding energies of H, O and small molecules on Ru, Rh and Ir, derived from measurements, the mean absolute error was 0.33 eV (29% of the mean size) in rev-vdW-DF2, 0.49 (43%) in r²SCAN+rVV10, 0.33 (29%) in optB88-vdW and 0.29 (25%) in RPBE. In rev-vdW-DF2, all of them were too strong. RPBE's error is mostly that of NH₃ and two alkanes, which it binds too weakly or not at all. In rev-vdW-DF2, 7 differences between them of over 0.2 eV (0.61 on average) were 25% off, and 100% had the right sign. So rev-vdW-DF2 missed our pass mark (0.2 eV and 25%, with differences under 50% off and 85% right in sign). Trends between faces are barely tested. No measured case had a halogen, a precursor or a large ligand, or was on Mo or a compound. In all 26 whole reactions that were checked against tabulated enthalpies (of metal halides, carbonyls and RuO₄), all four methods put the way from the gaseous precursor to the film too far uphill, by a mean 1.6 to 1.9 eV a molecule (47% to 57% of the mean size). Their spread doesn't show this error, and how it's shared among the steps is unknown."], "members": [{"member": "HfN(100)", "rev-vdW-DF2": 8.88, "r²SCAN+rVV10": 9.88, "optB88-vdW": 8.46, "RPBE": 13.49}, {"member": "HfSi(210)", "rev-vdW-DF2": 8.61, "r²SCAN+rVV10": 9.93, "optB88-vdW": 8.29, "RPBE": 12.87}], "agreement": {"margin": 0.05, "all methods but RPBE": {"on_each_member's_sign": {"agree": 2, "disagree": 0}, "on_each_pair's_order": {"agree": 0, "disagree": 0, "too_close_to_tell": 1}}, "all methods": {"on_each_member's_sign": {"agree": 2, "disagree": 0}, "on_each_pair's_order": {"agree": 0, "disagree": 0, "too_close_to_tell": 1}}, "r²SCAN+rVV10 against rev-vdW-DF2": {"on_each_member's_sign": {"agree": 2, "disagree": 0}, "on_each_pair's_order": {"agree": 0, "disagree": 0, "too_close_to_tell": 1}, "mean_difference": 1.16, "mean_absolute_difference_as_percent_of_the_mean_size": 13.3, "mean_absolute_difference_in_changes_between_members_as_percent_of_their_mean_size": 118.5}, "optB88-vdW against rev-vdW-DF2": {"on_each_member's_sign": {"agree": 2, "disagree": 0}, "on_each_pair's_order": {"agree": 1, "disagree": 0}, "mean_difference": -0.37, "mean_absolute_difference_as_percent_of_the_mean_size": 4.2, "mean_absolute_difference_in_changes_between_members_as_percent_of_their_mean_size": 37.0}, "RPBE against rev-vdW-DF2": {"on_each_member's_sign": {"agree": 2, "disagree": 0}, "on_each_pair's_order": {"agree": 1, "disagree": 0}, "mean_difference": 4.43, "mean_absolute_difference_as_percent_of_the_mean_size": 50.7, "mean_absolute_difference_in_changes_between_members_as_percent_of_their_mean_size": 129.6}}}]}